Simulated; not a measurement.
{"formula": "YFe8Al4", "space_group": "I4/mmm", "property": "orbital make-up of the electronic states", "method": {"name": "r²SCAN, with Löwdin's projections of the states", "program": "our DFT code", "known_error": "In our tests on 61 crystals, our DFT code and VASP agreed within 0.05 eV on a centre and 1 point on a share nine times in ten, but another choice of orbitals often changes a share by 10 to 60% of itself, and typically moves a centre by 0.1 eV, or by 0.3 for an early metal's d and 0.7 for a metal's p."}, "notes": ["Our DFT code projects the states on free atoms' orbitals, made orthogonal by Löwdin's method, and our own script averages over energy, so counts and shares are approximate.", "A shell's centre is the mean energy of the middle 80% of its filled states, over all its element's atoms, and its marks are the means around their 10% and 90% points. Its count includes its share of the bonds, so a formally empty shell has one too.", "Energies are from the Fermi level, and states are counted down to −12 eV, or −17 for Y 4d and Al 3p. A shell may have gaps between its marks, so its centre is a mean and needn't be a level. Weight in a distant band can pull a mark far out, and the centre too.", "Densities of states are of both spins, and are converged to about 5%, except beside narrow peaks and in dips. Those at the Fermi level are averaged over about 0.1 eV, so beside a steep edge they take in its tail.", "The rest of the states lies in shells that aren't named, such as most elements' outer s, or in no orbital, as between the atoms. Most metals' empty p shells aren't projected on, so their neighbours' counts and shares take in part of that weight.", "The d shell of Y is wide enough to take in part of the neighbours' states, so its weight in the filled states and at the Fermi level can be too high.", "The remaining notes are on the crystal's structure and ground state.", "r²SCAN puts the magnetic metals Cr, Fe and Co too low in energy beside many of their compounds, so one that has been made can seem unstable, most of all where that element is among its competing phases.", "r²SCAN can give a metal moments that are too large, or that the real one lacks, and can choose the wrong order."], "values": {"filled_shells": {"Y 4d": {"electrons_per_atom": 2.4, "centre_eV": -2.31, "lower_mark_eV": -5.2, "upper_mark_eV": -0.5}, "Fe 3d": {"electrons_per_atom": 6.7, "centre_eV": -2.59, "lower_mark_eV": -4.4, "upper_mark_eV": -0.9}, "Al 3p": {"electrons_per_atom": 2.5, "centre_eV": -3.53, "lower_mark_eV": -7.2, "upper_mark_eV": -0.7}}, "states_at_the_fermi_level_per_eV_per_atom": 0.6, "mean_states_per_eV_per_atom_in_ranges_from_the_fermi_level": {"−1.5 to 0 eV": 0.93, "−0.3 to 0 eV": 0.46, "0 to 0.3 eV": 0.63, "0 to 1.5 eV": 0.66}, "shares_at_the_fermi_level_percent": {"Fe 3d": 66, "Al 3p": 17, "Y 4d": 6, "the rest": 11}, "states_at_the_fermi_level_per_eV_per_atom_of_its_element": {"Y 4d": 0.46, "Fe 3d": 0.64, "Al 3p": 0.34}}, "structure": {"cell": {"a": 8.56, "c": 4.972}, "sites": [["Y", "2a", 0, 0, 0], ["Fe", "8f", 0.25, 0.25, 0.25], ["Fe", "8j", 0.2773, 0.5, 0], ["Al", "8i", 0.3471, 0, 0]], "relaxed_in": "r²SCAN", "starting_structure": "a calculated one from the Materials Project"}, "ground_state": {"method": "r²SCAN", "program": "our DFT code", "energy_above_hull_meV_per_atom": 80, "magnetic_order": "ferromagnetic"}, "notes_on_the_results": {"notes": ["Within 1.5 eV of the Fermi level the density of states, per eV and atom and averaged over about 0.1 eV, is highest (1.54) at the lower end of that range. Within 1.5 eV of the Fermi level it is lowest (0.41) at −0.25 eV."]}, "run_times": {"this_property": ["Our DFT code, r²SCAN single point with density of states (13 atoms, 8×8×8 k-mesh, 15×15×15 k-mesh for the density of states, spin-polarised): 80 s on 16 vCPUs (AMD EPYC)."]}}